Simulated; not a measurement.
{"formula": "Cu2ZnSnS4", "space_group": "I-4", "property": "the band gap in LAK, TASK, mTASK or HLE17, semilocal stand-ins for a hybrid", "method": {"name": "a meta-GGA made for gaps, starting from the crystal as relaxed in r²SCAN", "program": "VASP 6.6.1", "settings": {"functional": "mTASK"}, "run_in": "mTASK", "in_general": "Each meta-GGA is self-consistent on the ground state's structure and magnetic order, without spin–orbit coupling. In our tests against measured gaps, mean errors for s–p semiconductors and wide-gap insulators were: TASK +0.1 and −0.5 eV, mTASK +0.4 and +0.5, LAK −0.2 and −2.4, HLE17 −0.3 and −1.7, and r²SCAN −0.6 and −2.5. All were low for oxides with empty d shells, and TASK averaged −0.7 in oxides and fluorides. VASP gives the levels, and our own scripts find the band edges. Any check in GPAW calls Libxc through a wrapper of our own for LAK and HLE17, and makes some of its PAW files afresh."}, "structure": {"cell": {"a": 5.414, "c": 10.823}, "sites": [["Cu", "2a", 0, 0, 0], ["Cu", "2c", 0, 0.5, 0.25], ["Zn", "2b", 0, 0, 0.5], ["Sn", "2d", 0, 0.5, 0.75], ["S", "8g", 0.2422, 0.2642, 0.3791]], "relaxed_in": "r²SCAN", "starting_structure": "a measured one from the Crystallography Open Database"}, "values": {"band_gap_in_mTASK_in_eV": 0.92, "excess_of_the_least_direct_gap_over_the_band_gap_in_mTASK_in_eV": 0}, "notes_on_the_results": {"notes": ["Band gap in mTASK, by VASP, on the structure that r²SCAN gave: 0.92 eV, direct, at Γ.", "Band gap in r²SCAN itself, by our DFT code in the ground state: 0.48 eV, direct, at Γ."]}, "run_times": {"this_calculation": ["VASP, mTASK ground state and band-edge search (8 atoms, 128 k-points): 3.5 min on 16 vCPUs (Intel Xeon)."]}}